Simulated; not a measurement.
{"material": "amorphous SiO₂/largely crystalline HfO₂ with an oxide layer of 50% Sc and 50% Tc", "family": "dipole layers between amorphous silica and largely crystalline hafnia", "design": {"dopant": "Sc", "codopant": "Tc", "share": 50}, "added_cations_1e14_per_cm2": {"Sc": 3.63, "Tc": 3.63}, "method": "Learned potentials made this structure. NEP89 quenched the two films, and PET-MAD relaxed them, and then, with every mass set to 25 u, melted the middle of the stack at 5000 K, held it at 3200 K for 4.5 ps, cooled it to 1400 K in 9 ps and then to 100 K, and relaxed it. r²SCAN at 500 eV (PAW, Γ point, dipole correction) then relaxed it for up to 12 steps, towards 0.12 eV/Å. Atoms tagged 0 stayed where the potentials put them, and those tagged 2 moved as one body. The undoped stacks' and crystalline oxides' values were calculated beforehand in the DFT code, with the same PAW files. A threshold shift is the vacuum step of a blank, which is the same stack with a layer of HfO₂, less this stack's. In trials with Tc alone, no chain of bonds joined the silica to the hafnia in 8 of 11 cells. The shift of such a cell is that of two separate faces with the oxide between them, and not of a bonded gate stack.", "check_against_measurements": "This method missed its check: for six elements, differences between mean shifts were 0.32 V off, where 0.25 was allowed and predicting no change gives 0.44. That supports a large change's direction, and not its size. The other quantities are unchecked. Measured with Sc alone, in other stacks: −0.05 V for a whole film of its oxide, with fixed charge taken out (Adachi et al., ECS Transactions 11(4), 157, 2007). No measured shift was compared for Tc.", "limits": "There is no silicon channel, gate metal or fixed charge, and the layer was put at the interface by hand. The potentials have no explicit long-range electrostatics. PET-MAD's energies favour large dipoles more than r²SCAN's do, so it probably exaggerates differences between layers. The slab's free faces can set its gap. The melt's height is fixed by an assumed volume for each oxide, which the added thickness mostly repeats.", "note": "This is one small glass. Its step scatters from glass to glass by 0.6 to 1.2 V, depending on the layer, so only the mean of many is a prediction. A state's shares are as the DFT code divides it among the atoms, and another division would give other shares.", "zero_of_the_shifts": "The blank only adds HfO₂ to HfO₂, which should shift nothing, yet its vacuum step lies 0.26 ± 0.05 V from that of the stack with no layer, for an unknown cause. So the zero of these shifts is unsure by about that much, and those from the blank were mostly more negative than the measured ones. This layer's mean shift is negative from the blank and positive from the stack with no layer, so the calculation doesn't show which way it moves a threshold.", "threshold_shift_of_all_cells_V": {"mean": -0.241, "standard_error": 0.084, "cells": 105, "mean_from_the_stack_with_no_layer": 0.039}, "r2SCAN": {"vacuum_step_hafnia_less_silica_eV": -0.411, "slab_gap_eV": 1.495, "highest_filled_state_shares": {"O": 0.95, "Si": 0.0, "Hf": 0.05, "Tc": 0.0, "Sc": 0.0}, "lowest_empty_state_shares": {"O": 0.49, "Si": 0.0, "Hf": 0.01, "Tc": 0.48, "Sc": 0.02}, "threshold_shift_V": -0.385, "largest_force_left_eV_per_angstrom": 0.907, "dopants": {"Sc": {"effective_coordination_number": 4.45, "oxygen_bond_angstrom": 2.036, "share_of_its_oxygens_on_Si": 0.29, "share_of_its_oxygens_on_Hf": 0.29}, "Tc": {"effective_coordination_number": 3.87, "oxygen_bond_angstrom": 1.706, "share_of_its_oxygens_on_Si": 0.0, "share_of_its_oxygens_on_Hf": 0.12}}, "Si_O_Si_bridges": 46, "oxygens_on_one_Si": 4, "O_O_bonds": 0}, "structure_from_the_learned_potentials": {"cell_angstrom": [10.5, 10.5, 30.0], "elements": "O Si O O Si O O O Si O O O Si Si O O Si O O Si Si Si O O O O O O O Si Si O O Si O Si Si O Si O O O O O O O Si O O Si O Si O Si O Si O O O Si O O O Si O O Si Si O O O O O O Hf O O Hf O Hf O Hf O O Hf O O O O O O Hf O O Hf Hf O O Hf O Hf O O O O O O Hf Hf Hf O Hf O Hf Hf O Hf O O O O Hf O O O Hf Hf O O Hf O O O Hf O O Hf O O O Hf O O O O O O O O Tc O Tc O Sc Sc O O O O O O O O Tc O O Tc O O Sc O Sc", "tags": "1110100111100111100000000110110111001101000010001111101001101001000010112221222212112121221121211111221121111122211211221122122112221211122212211111111111111111111111111111", "positions_angstrom": [[0.128, 8.334, 12.07], [9.18, 8.716, 11.478], [6.014, 6.226, 8.848], [5.727, 4.44, 7.101], [2.919, 8.073, 10.805], [9.86, 3.636, 5.701], [4.069, 10.345, 7.44], [8.265, 7.718, 10.494], [0.674, 1.885, 11.668], [6.857, 3.892, 9.49], [3.134, 9.592, 11.242], [3.89, 1.062, 5.097], [5.192, 7.603, 5.885], [6.009, 1.02, 10.77], [0.74, 5.234, 9.87], [3.226, 5.711, 8.854], [1.684, 6.232, 9.017], [2.062, 2.992, 5.45], [9.553, 6.292, 5.859], [6.739, 4.906, 8.259], [4.602, 10.347, 5.895], [10.162, 10.208, 6.327], [0.714, 2.523, 7.638], [4.682, 3.587, 5.013], [3.867, 2.398, 7.356], [6.436, 10.055, 11.301], [2.068, 1.209, 12.108], [0.279, 1.008, 5.53], [8.874, 2.286, 8.907], [8.568, 8.695, 9.166], [3.622, 2.554, 5.736], [2.463, 7.194, 12.107], [4.646, 1.355, 11.589], [6.841, 9.754, 12.891], [6.201, 0.14, 6.062], [4.479, 6.776, 8.729], [0.961, 7.136, 12.791], [0.511, 1.533, 10.091], [4.22, 1.172, 8.382], [3.102, 1.105, 9.552], [7.399, 4.626, 5.125], [4.439, 8.884, 5.187], [8.222, 4.952, 7.572], [5.248, 6.187, 5.091], [5.664, 1.178, 9.176], [1.017, 6.368, 7.567], [5.783, 4.693, 5.508], [9.318, 7.638, 8.195], [0.092, 5.81, 12.374], [0.09, 4.675, 11.237], [1.763, 7.723, 9.691], [3.224, 0.692, 11.131], [9.885, 1.474, 12.516], [8.778, 4.847, 6.026], [3.747, 0.404, 14.676], [7.301, 9.563, 6.565], [8.658, 9.953, 5.786], [0.976, 3.472, 11.807], [1.08, 7.235, 14.387], [10.303, 7.266, 6.951], [7.297, 2.049, 11.118], [10.142, 0.188, 7.881], [4.367, 7.405, 7.256], [8.106, 3.082, 10.072], [7.586, 9.566, 8.168], [0.325, 8.695, 6.297], [10.347, 1.604, 8.649], [0.586, 2.57, 6.022], [9.085, 4.019, 10.975], [6.732, 8.081, 6.162], [9.358, 9.747, 10.187], [4.315, 7.712, 10.042], [8.761, 9.483, 22.972], [5.261, 6.76, 23.172], [1.762, 8.234, 24.557], [3.52, 8.081, 21.088], [3.503, 1.838, 24.981], [0.008, 0.398, 23.451], [5.254, 4.23, 22.975], [0.008, 5.646, 23.458], [3.53, 1.064, 17.378], [5.264, 8.233, 24.562], [3.495, 5.395, 21.275], [0.065, 1.657, 17.485], [7.009, 0.396, 23.458], [3.612, 3.68, 17.63], [7.007, 1.836, 24.986], [5.266, 7.773, 19.286], [0.011, 9.529, 24.924], [1.759, 6.759, 23.17], [6.996, 5.368, 21.343], [8.778, 3.972, 20.843], [1.758, 1.51, 23.165], [9.065, 2.235, 15.153], [8.755, 2.982, 24.562], [1.772, 9.197, 20.799], [3.52, 2.86, 21.096], [1.18, 4.406, 16.438], [6.983, 1.408, 19.736], [10.356, 7.369, 17.476], [1.756, 2.982, 24.559], [7.014, 9.529, 24.935], [0.008, 5.381, 21.277], [6.988, 8.082, 21.16], [3.511, 7.09, 24.981], [3.522, 0.126, 21.277], [1.857, 7.81, 19.243], [5.253, 3.954, 20.844], [0.062, 1.416, 19.668], [3.52, 6.629, 19.63], [0.008, 1.835, 24.982], [3.509, 5.647, 23.456], [8.76, 6.76, 23.17], [3.522, 1.394, 19.643], [1.752, 3.997, 20.835], [8.758, 1.513, 23.169], [0.03, 6.613, 19.503], [8.758, 10.397, 19.116], [3.513, 9.532, 24.933], [0.012, 7.087, 24.986], [8.732, 2.45, 19.38], [8.74, 9.219, 20.848], [5.266, 9.48, 22.976], [5.259, 1.509, 23.172], [5.314, 2.511, 19.351], [8.762, 8.233, 24.559], [7.008, 5.645, 23.46], [0.014, 2.858, 21.115], [1.741, 0.076, 19.37], [3.508, 0.396, 23.455], [6.999, 4.278, 24.936], [1.765, 9.481, 22.972], [8.639, 5.257, 15.894], [5.255, 2.984, 24.561], [10.488, 8.089, 20.926], [10.43, 0.118, 21.277], [5.25, 9.2, 20.821], [8.75, 4.232, 22.978], [7.013, 7.086, 24.987], [1.756, 4.231, 22.976], [6.949, 6.587, 19.752], [0.001, 4.278, 24.932], [3.504, 4.281, 24.933], [5.323, 0.064, 19.366], [7.008, 2.856, 21.162], [6.731, 3.434, 16.592], [3.078, 6.43, 16.973], [5.289, 5.319, 19.356], [8.583, 7.824, 19.276], [10.275, 1.218, 15.856], [5.917, 8.741, 13.713], [7.166, 4.592, 15.453], [7.436, 8.302, 16.565], [5.97, 7.942, 15.473], [1.364, 7.466, 16.278], [1.217, 1.367, 15.01], [8.718, 5.356, 19.363], [4.604, 9.088, 16.534], [1.725, 5.343, 19.315], [9.713, 10.079, 15.922], [3.501, 4.365, 14.992], [5.974, 5.889, 15.453], [6.977, 0.692, 13.614], [3.429, 10.316, 16.203], [7.299, 3.885, 13.853], [7.092, 0.133, 21.298], [2.853, 4.676, 16.509], [1.906, 9.459, 16.308], [1.767, 2.539, 19.373], [8.925, 8.841, 17.558], [8.342, 9.129, 12.779], [8.168, 2.1, 13.184]]}, "structure_after_r2SCAN": {"cell_angstrom": [10.5, 10.5, 30.0], "elements": "O Si O O Si O O O Si O O O Si Si O O Si O O Si Si Si O O O O O O O Si Si O O Si O Si Si O Si O O O O O O O Si O O Si O Si O Si O Si O O O Si O O O Si O O Si Si O O O O O O Hf O O Hf O Hf O Hf O O Hf O O O O O O Hf O O Hf Hf O O Hf O Hf O O O O O O Hf Hf Hf O Hf O Hf Hf O Hf O O O O Hf O O O Hf Hf O O Hf O O O Hf O O Hf O O O Hf O O O O O O O O Tc O Tc O Sc Sc O O O O O O O O Tc O O Tc O O Sc O Sc", "tags": "1110100111100111100000000110110111001101000010001111101001101001000010112221222212112121221121211111221121111122211211221122122112221211122212211111111111111111111111111111", "positions_angstrom": [[0.101, 8.308, 12.008], [9.138, 8.698, 11.48], [6.013, 6.222, 8.847], [5.727, 4.44, 7.101], [2.946, 8.126, 10.744], [9.86, 3.636, 5.701], [4.069, 10.345, 7.44], [8.232, 7.707, 10.478], [0.666, 1.885, 11.667], [6.86, 3.903, 9.495], [3.182, 9.628, 11.228], [3.89, 1.062, 5.097], [5.192, 7.603, 5.885], [6.014, 1.011, 10.746], [0.724, 5.342, 9.924], [3.218, 5.728, 8.884], [1.684, 6.287, 9.025], [2.062, 2.992, 5.45], [9.553, 6.292, 5.859], [6.739, 4.906, 8.259], [4.602, 10.347, 5.895], [10.162, 10.208, 6.327], [0.714, 2.523, 7.638], [4.682, 3.587, 5.013], [3.867, 2.398, 7.356], [6.414, 10.069, 11.35], [2.068, 1.213, 12.072], [0.279, 1.008, 5.53], [8.884, 2.317, 8.885], [8.557, 8.689, 9.165], [3.622, 2.554, 5.736], [2.473, 7.207, 11.99], [4.657, 1.413, 11.533], [6.835, 9.777, 12.945], [6.201, 0.14, 6.062], [4.479, 6.776, 8.729], [1.024, 7.203, 12.778], [0.481, 1.513, 10.098], [4.22, 1.172, 8.382], [3.09, 1.126, 9.532], [7.399, 4.626, 5.125], [4.439, 8.884, 5.187], [8.222, 4.952, 7.572], [5.248, 6.187, 5.091], [5.673, 1.153, 9.152], [1.017, 6.368, 7.567], [5.783, 4.693, 5.508], [9.318, 7.638, 8.195], [0.172, 5.817, 12.47], [0.109, 4.726, 11.285], [1.802, 7.816, 9.602], [3.237, 0.726, 11.108], [9.885, 1.464, 12.538], [8.778, 4.847, 6.026], [4.085, 1.232, 14.188], [7.301, 9.563, 6.565], [8.658, 9.953, 5.786], [0.967, 3.47, 11.773], [1.294, 7.527, 14.311], [10.303, 7.266, 6.951], [7.315, 2.036, 11.06], [10.142, 0.188, 7.881], [4.367, 7.405, 7.256], [8.126, 3.109, 10.054], [7.586, 9.566, 8.168], [0.325, 8.695, 6.297], [10.347, 1.604, 8.649], [0.586, 2.57, 6.022], [9.094, 4.036, 10.992], [6.732, 8.081, 6.162], [9.31, 9.749, 10.2], [4.348, 7.756, 10.006], [8.799, 10.192, 22.274], [5.3, 7.469, 22.473], [1.8, 8.943, 23.859], [3.529, 8.761, 20.388], [3.542, 2.547, 24.282], [0.046, 1.106, 22.752], [5.293, 4.939, 22.276], [0.046, 6.355, 22.76], [3.492, 1.847, 16.796], [5.302, 8.942, 23.863], [3.558, 6.094, 20.577], [0.222, 2.152, 16.902], [7.048, 1.105, 22.76], [3.959, 4.35, 16.503], [7.046, 2.544, 24.288], [5.251, 8.518, 18.573], [0.05, 10.238, 24.226], [1.798, 7.468, 22.471], [7.029, 6.096, 20.58], [8.798, 4.671, 20.152], [1.796, 2.219, 22.467], [9.13, 2.764, 14.815], [8.794, 3.691, 23.864], [1.848, 9.896, 20.093], [3.56, 3.574, 20.455], [1.453, 5.178, 15.855], [7.002, 2.129, 19.004], [10.345, 8.039, 16.884], [1.794, 3.69, 23.86], [7.053, 10.238, 24.236], [0.028, 6.078, 20.599], [7.004, 8.808, 20.388], [3.549, 7.799, 24.282], [3.567, 0.814, 20.604], [2.035, 8.596, 18.293], [5.297, 4.699, 20.143], [0.13, 2.146, 19.044], [3.585, 7.332, 18.93], [0.046, 2.544, 24.284], [3.548, 6.355, 22.758], [8.799, 7.469, 22.472], [3.56, 2.125, 19.015], [1.809, 4.719, 20.162], [8.796, 2.222, 22.47], [0.008, 7.263, 18.872], [8.716, 11.013, 18.383], [3.552, 10.241, 24.234], [0.051, 7.796, 24.287], [8.805, 3.122, 18.708], [8.789, 9.948, 20.177], [5.305, 10.189, 22.278], [5.298, 2.218, 22.474], [5.31, 3.25, 18.675], [8.801, 8.942, 23.86], [7.047, 6.354, 22.761], [0.064, 3.581, 20.46], [1.794, 0.813, 18.721], [3.547, 1.105, 22.757], [7.037, 4.987, 24.237], [1.804, 10.19, 22.273], [8.63, 5.493, 15.498], [5.294, 3.693, 23.862], [10.638, 8.792, 20.227], [10.447, 0.82, 20.585], [5.278, 9.913, 20.13], [8.788, 4.941, 22.279], [7.051, 7.795, 24.288], [1.794, 4.94, 22.277], [6.978, 7.347, 18.925], [0.039, 4.987, 24.233], [3.543, 4.99, 24.234], [5.34, 0.796, 18.691], [7.04, 3.563, 20.441], [6.872, 3.575, 16.378], [3.528, 7.179, 16.268], [5.304, 6.043, 18.604], [8.752, 8.482, 18.753], [10.41, 1.699, 15.302], [5.892, 8.828, 13.824], [7.166, 4.751, 15.197], [7.209, 8.181, 16.683], [5.626, 8.065, 15.614], [1.612, 8.248, 16.149], [1.342, 1.982, 14.481], [8.789, 6.026, 18.642], [4.876, 9.999, 16.197], [1.778, 6.112, 18.653], [9.841, 10.552, 15.375], [3.486, 5.245, 14.005], [5.935, 5.996, 15.256], [7.064, 0.738, 13.614], [3.65, 11.078, 15.655], [7.153, 4.012, 13.6], [7.14, 0.854, 20.587], [3.089, 5.461, 15.606], [2.184, 10.133, 15.548], [1.82, 3.292, 18.695], [8.818, 9.335, 16.951], [8.302, 9.078, 12.791], [8.118, 2.218, 13.06]]}, "run_times": ["melt and quench of 2 cells with the learned potential PET-MAD, 64 runs (172 atoms): 2,296 to 7,483 s each on 4 vCPUs (AMD EPYC, Intel Xeon).", "r²SCAN relaxation, 128 runs (172 atoms): 174 to 1,281 s each on 16 vCPUs (AMD EPYC, Intel Xeon).", "HSE06 single point, 4 runs (172 atoms): 741 to 2,002 s each on 16 vCPUs (AMD EPYC, Intel Xeon)."]}